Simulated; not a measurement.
{"formula": "C6H11N9O10", "space_group": "P2_1", "property": "core-level shift in X-ray photoemission", "of": {"line": "C 1s", "reference": "graphite, in space group 194"}, "method": {"name": "r²SCAN without spin–orbit coupling, with a core electron taken out of one atom in a supercell of 144 atoms, and the valence electrons relaxed (ΔSCF). Our own script subtracts the reference crystal's result", "program": "VASP 6.6.1, with our DFT code and pydefect 0.10.1 for a charged supercell's images", "known_error": "In our tests on 16 lines of oxides with a gap, 11 shifts were 0.4 to 1.5 eV above the measured ones, by 1.1 on average, and the others, which were Ti's and those of the narrow-gap Bi₂O₂Se, were up to 0.8 below them."}, "notes": ["The hole leaves the supercell charged. The screening part includes a correction of +0.72 eV for its periodic images, with the electrons' permittivity of 2.5 to 2.7 that our DFT code gives in r²SCAN.", "Counted from the valence band's top, as the known error's measurements of such crystals are too, a shift tells as much of that top as of the atom's charge. Counted from the Fermi level, as most spectra are, the line would lie higher by up to that top's real distance from the conduction band. The top is r²SCAN's, whose error differs between kinds of state, so a small shift between two crystals with unlike tops may be the functional's.", "The sites of C are numbered as the structure lists them, and a value without a site is the mean over its atoms.", "A positive shift is a higher binding energy than the reference's. The initial-state part is from the level's depth in the ground state, and the screening part is positive where the hole is screened less well than in the reference. Satellites, vibrations and surfaces are left out.", "The level's depth is from the crystal's own cell, and the screening part from two runs of the supercell with the same settings, with the hole and without. There the hole's atom is a species of its own, and the others may have softer PAW files.", "The reference was calculated at its measured structure.", "The remaining notes are on the crystal's structure and ground state.", "In a crystal of molecules, the gap in r²SCAN+rVV10 was typically 35 to 45% narrower than by G₀W₀ in our tests."], "values": {"binding_energy_from_the_valence_band_top_eV": 285.3, "binding_energy_shift_eV": 0.9, "initial_state_part_eV": -0.7, "screening_part_eV": 1.6, "binding_energy_from_the_valence_band_top_by_site_eV": {"C1": 283.82, "C2": 285.68, "C3": 287.11, "C4": 286.08, "C5": 285.45, "C6": 283.66}, "binding_energy_shift_by_site_eV": {"C1": -0.58, "C2": 1.28, "C3": 2.71, "C4": 1.69, "C5": 1.05, "C6": -0.74}, "initial_state_part_by_site_eV": {"C1": -2.45, "C2": -0.44, "C3": 1.33, "C4": 0.64, "C5": -0.67, "C6": -2.61}, "screening_part_by_site_eV": {"C1": 1.87, "C2": 1.72, "C3": 1.38, "C4": 1.05, "C5": 1.72, "C6": 1.87}, "counted_from": "the valence band's top", "reference_counted_from": "the Fermi level"}, "structure": {"cell": {"a": 10.729, "b": 5.416, "c": 12.194, "beta": 108.73}, "sites": [["C", "2a", 0.0747, 0, 0.2201], ["C", "2a", 0.1686, 0.5442, 0.9041], ["C", "2a", 0.2531, 0.6556, 0.7428], ["C", "2a", 0.3272, 0.893, 0.8961], ["C", "2a", 0.3641, 0.9082, 0.624], ["C", "2a", 0.388, 0.464, 0.2951], ["H", "2a", 0.0353, 0.8312, 0.2439], ["H", "2a", 0.1191, 0.1138, 0.2965], ["H", "2a", 0.149, 0.9557, 0.1798], ["H", "2a", 0.1568, 0.4932, 0.5409], ["H", "2a", 0.1676, 0.3535, 0.8762], ["H", "2a", 0.2066, 0.5561, 0.9978], ["H", "2a", 0.2949, 0.821, 0.5491], ["H", "2a", 0.3175, 0.4776, 0.342], ["H", "2a", 0.3428, 0.3709, 0.2126], ["H", "2a", 0.3602, 0.1077, 0.6135], ["H", "2a", 0.4204, 0.6469, 0.2802], ["O", "2a", 0.0458, -0.0039, 0.6941], ["O", "2a", 0.0615, 0.991, 0.5211], ["O", "2a", 0.1018, 0.9731, 0.9619], ["O", "2a", 0.1071, 0.4192, 0.1309], ["O", "2a", 0.1327, 0.4926, 0.4528], ["O", "2a", 0.1933, 0.4952, 0.6751], ["O", "2a", 0.369, 0.8291, 0.0888], ["O", "2a", 0.3728, 0.0298, 0.3802], ["O", "2a", 0.4046, 0.1945, 0.0308], ["O", "2a", 0.4152, 0.4658, 0.564], ["N", "2a", -0.0003, 0.4937, 0.4106], ["N", "2a", 0.0077, 0.8513, 0.8997], ["N", "2a", 0.0344, 0.631, 0.8614], ["N", "2a", 0.2572, 0.6818, 0.8569], ["N", "2a", 0.3265, 0.8512, 0.7257], ["N", "2a", 0.3693, 0.9787, 0.014], ["N", "2a", 0.3707, 0.9976, 0.8202], ["N", "2a", 0.4862, 0.0962, 0.3945], ["N", "2a", 0.4958, 0.8299, 0.6363]], "relaxed_in": "r²SCAN+rVV10", "starting_structure": "a measured one from the Crystallography Open Database"}, "ground_state": {"method": "r²SCAN+rVV10", "program": "our DFT code", "energy_above_hull_meV_per_atom": 580, "magnetic_order": "none"}, "notes_on_the_results": {"notes": ["The remaining notes are on the crystal's structure and ground state.", "Its volume ends 6% smaller than in the measured structure from which it began. The calculation leaves out thermal and zero-point expansion."]}, "run_times": {"this_property": ["Our DFT code, r²SCAN DFPT permittivity and Born charges with their ground state (72 atoms, 32 k-points, further k-points of its own for the field's response): 76 s on 16 vCPUs (Intel Xeon).", "pydefect, image-charge correction: 1 s on 4 vCPUs (AMD EPYC).", "Its runs, timed or not, include those on its reference."]}}